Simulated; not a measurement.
{"formula": "BaMg2As2", "space_group": "P-3m1", "property": "point defect", "of": {"defect": "O on As's site"}, "method": {"name": "HSE06 supercell at one k-point, with the atoms held where r²SCAN+rVV10 left them after a search in PBEsol, and corrected for its size", "program": "VASP 6.6.1, with our DFT code for the band gap and the permittivities, and pydefect 0.10.1 for the correction", "known_error": "Twenty donors' levels were 0.13 eV from measured ones on average, but the eight deeper than 0.1 eV were 0.3 off and the worst 1.2."}, "notes": ["Charges from +1 to −1 were calculated, in a supercell of 50 atoms whose images lie 10.9 Å apart. There, at one mean-value k-point, away from Γ, VASP relaxed ten defect structures with PBEsol, and then, with r²SCAN+rVV10, the best at each charge that the defect held. A relaxation stops, often at its first step in the second functional, once it is predicted to gain under 4 meV more in the first or 8 meV in the second, and that gain is counted. One that runs out of steps may have up to 50 meV left. The size correction (after Kumagai and Oba) uses a static permittivity of 13.5 to 15.6 by axis.", "Only the nearest neighbours are listed, so longer bonds may be left out.", "The remaining notes are on the crystal's structure and ground state.", "The gap in r²SCAN+rVV10 is typically 20 to 30% too narrow, by our tests."], "structure": {"cell": {"a": 4.47, "c": 7.724}, "sites": [["Ba", "1a", 0, 0, 0], ["Mg", "2d", "1/3", "2/3", 0.3772], ["As", "2d", "1/3", "2/3", 0.7265]], "relaxed_in": "r²SCAN+rVV10", "starting_structure": "a calculated one from the Materials Project"}, "values": {"host_band_gap_eV": 1.67, "stable_charges": [1, 0], "transition_levels": [{"charges": "+1/0", "above_valence_band_eV": 1.49, "below_conduction_band_eV": 0.18}]}, "ground_state": {"method": "r²SCAN+rVV10", "program": "our DFT code", "energy_above_hull_meV_per_atom": 0, "magnetic_order": "none"}, "notes_on_the_results": {"notes": ["VASP then ran HSE06 on two of the defect's structures and on the perfect cell, with the atoms held. Those are the states that were stable in r²SCAN or might become so, and the hybrid hasn't tested any other charge. The valence-band top is the perfect cell's highest level, moved by r²SCAN's step from its k-point to the true top, and the gap of 1.7 eV is HSE06's by our DFT code.", "As the Fermi level rises through the gap, the defect's charge goes from +1 to 0. (+1/0) lies 1.49 eV above the valence-band top and 0.18 eV below the conduction-band bottom. No negative state was found to be stable in the gap.", "Counting from the valence-band top, the study from r²SCAN+rVV10's energies, in the same gap, has (+1/0) at 1.44 eV.", "At a charge of +1, it has 4 Mg at 2.04 to 2.17 Å, where As had 4 Mg at 2.70 Å and 3 Ba at 3.34 Å (of which 3 Ba are now 4.04 to 4.08 Å away), and lies 0.8 Å off the site. At a charge of 0, with one unpaired electron and 63% of the atoms' spin on three Ba and one O, it has 4 Mg at 1.99 to 2.11 Å, where As had 4 Mg at 2.70 Å and 3 Ba at 3.34 Å (of which 3 Ba are now 4.10 to 4.20 Å away), and lies 1.0 Å off the site."]}, "run_times": {"this_property": ["Our DFT code, r²SCAN single point, 2 runs (5 atoms): 5 s (75 k-points) and 10 s (375 k-points) on 4 vCPUs (AMD EPYC).", "Our DFT code, r²SCAN single point with band energies, 4 runs (5 atoms): from 6 s (75 k-points, bands at 12 k-points) to 11 s (75 k-points, bands at 68 k-points) on 4 vCPUs (AMD EPYC), summing to 33 s.", "Our DFT code, HSE06 single point with band energies (5 atoms, 144 k-points, bands at 1 k-point): 24 s on 16 vCPUs (AMD EPYC).", "Our DFT code, r²SCAN DFPT Γ-point phonons, permittivity and Born charges with their ground state (5 atoms, 144 k-points, 320-point k-mesh for the density and further k-points of its own for the field's response): 25 s on 16 vCPUs (AMD EPYC).", "pydefect, finite-size charge corrections, 11 runs: 2 to 3 s each on 4 vCPUs, summing to 23 s.", "Its runs, timed or not, include those on the perfect crystal, and the semilocal search for the defect's structures."]}}